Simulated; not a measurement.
{"formula": "FePdP6", "space_group": "C2/m", "property": "Mössbauer parameters", "of": {"nucleus": "57Fe"}, "method": {"name": "r²SCAN", "program": "dft", "known_error": "In our tests its isomer shifts missed 37 measured ones by 0.07 mm/s on average, and its splittings were typically a quarter off, but far more in FeSi, FeP and FeSe and where d orbitals are nearly degenerate."}, "notes": ["The parameters are for atoms at rest. Velocities are for the γ ray of 14.41 keV. The splitting has the sign of eQVzz, for the excited level's tabulated quadrupole moment Q of +160 mb (Stone, IAEA, INDC(NDS)-0833, 2021).", "The isomer shift is against α-iron, at room temperature, from the density at the nucleus by a straight line that is fitted to the measured shifts of 37 sites.", "The remaining notes are on the crystal's structure and ground state.", "r²SCAN puts the magnetic metals Cr, Fe and Co too low in energy beside many of their compounds, so one that has been made can seem unstable, most of all where that element is among its competing phases."], "structure": {"cell": {"a": 11.12, "b": 7.895, "c": 7.911, "beta": 134.63}, "sites": [["Fe", "4e", 0.25, 0.25, 0], ["Pd", "4f", 0.25, 0.25, 0.5], ["P", "4i", 0.1364, 0, 0.2739], ["P", "4i", 0.1464, 0, 0.9891], ["P", "8j", 0.0144, 0.3526, 0.6557], ["P", "8j", 0.1469, 0.3581, 0.1336]], "relaxed_in": "r²SCAN", "starting_structure": "a calculated one from the Alexandria database"}, "values": {"sites": {"Fe": {"isomer_shift_mm_per_s": -0.02, "quadrupole_splitting_mm_per_s": -0.47, "Vzz_1e21_V_per_m2": -2.68, "asymmetry": 0.53, "Vzz_axis": "at 52° to its shortest bond (to P)"}}}, "ground_state": {"method": "r²SCAN", "program": "dft", "energy_above_hull_meV_per_atom": 24, "magnetic_order": "none"}, "notes_on_the_results": {"notes": ["By Löwdin's projections, Fe's d orbitals hold 7.10 electrons, and dxy + dx²−y² − (dxz + dyz)/2 − dz² is −0.14, with z along the axis of Vzz. These counts move charge from anions to cations, so they compare only between sites with like neighbours, and to about 0.03 electron. A positive imbalance makes Vzz more positive, but uneven p orbitals, which aren't counted, often outweigh it."]}, "run_times": {"this_property": ["r²SCAN single point with electric field gradients, 2 runs (16 atoms): 10 s (392 k-points) and 26 s (768 k-points) on 16 vCPUs (AMD EPYC).", "r²SCAN single point (16 atoms, 392 k-points): 21 s on 16 vCPUs (AMD EPYC).", "Together these used 15 vCPU-minutes."]}}